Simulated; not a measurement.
{"formula": "Sr14Al8Ge3", "space_group": "R-3", "property": "surface energy and band edges", "of": {"face": "(0 1 -1 2)", "terminations": ["2 Sr, with Al at 0.19 Å beneath it as cut", "Al, with Sr at 0.35 Å beneath it as cut"]}, "method": {"name": "r²SCAN on a slab, with HSE06 for the band edges that are marked so", "program": "dft", "known_error": "In our tests on ten faces, ionisation energies were on average 0.4 eV off in HSE06 and 0.8 in r²SCAN, and up to 1.1 and 1.7 too low (MgO), and seven faces' affinities 0.3 and 0.4 eV off on average, and up to 0.9 and 1.2; the surface energy is untested."}, "notes": ["The band edges given are the crystal's own.", "The surface stress is rough: in our test on one face of a metal, it went from 0.8 to 1.9 N/m with the mesh and the thickness.", "The slab's two sides differ, so its energy and stress are their means, and any pair of numbers is in the order of the terminations.", "The slab is bare and stoichiometric. A learned potential (PET-OMat) chose its cut and starting positions, from which r²SCAN relaxed it, with its middle held. A reconstruction may have been missed."], "caution": "Some of these results are doubtful; see the notes after them.", "structure": {"cell": {"a": 11.991, "c": 39.967}, "sites": [["Sr", "3a", 0, 0, 0], ["Sr", "3b", 0, 0, 0.5], ["Sr", "6c", 0, 0, 0.0903], ["Sr", "18f", 0.0027, 0.4938, 0.3032], ["Sr", "18f", 0.0117, 0.3705, 0.7856], ["Sr", "18f", 0.0211, 0.7309, 0.7841], ["Sr", "18f", 0.0902, 0.8748, 0.2896], ["Al", "6c", 0, 0, 0.2231], ["Al", "6c", 0, 0, 0.3598], ["Al", "18f", 0.0137, 0.8781, 0.1677], ["Al", "18f", 0.0582, 0.91, 0.4156], ["Ge", "18f", 0.0552, 0.535, 0.6161]], "relaxed_in": "r²SCAN", "starting_structure": "a measured one from the Crystallography Open Database", "slab": {"atoms": 150, "thickness_A": 27.6, "surface_cell": {"a": 11.99, "b": 15.01, "gamma": 90.0}}}, "values": {"mean_surface_energy_J_per_m2": 0.58, "ionisation_energy_eV": [2.79, 2.64], "electron_affinity_eV": [2.62, 2.47], "ionisation_energy_hse06_eV": [2.9, 2.72], "electron_affinity_hse06_eV": [2.62, 2.44], "work_function_eV": [2.57, 2.41], "mean_tensile_surface_stress_averaged_over_directions_N_per_m": 0.6, "outer_atoms_move_out_from_slab_middle_A": [{"Sr": {"least": -0.38, "greatest": -0.21}}, {"Al": -0.8}]}, "ground_state": {"method": "r²SCAN", "program": "dft", "energy_above_hull_meV_per_atom": 0, "magnetic_order": "none"}, "notes_on_the_results": {"notes": ["Relaxing moves Al atoms by up to 1.3 Å, so the values are of a face that has rearranged, and may no longer end as it was cut.", "The slab has next to no gap, because its faces have states of their own or charge passes between them. Moments or a larger reconstruction could open a gap and lower the energy.", "HSE06 was run on a mesh that is coarse for a slab with no gap, so its band edges are less sure.", "The cut breaks 7.2 Sr–Al (3.32 to 3.71 Å), 5.0 Sr–Ge (3.30 to 3.53 Å) and 1.7 Sr–Sr (4.37 Å) bonds per nm², besides 8.9 Sr–Sr (3.61 to 4.27 Å) and 1.1 Sr–Al (3.99 Å) contacts, for the two new faces together.", "Another cut of this face gives 0.59 J/m², as the mean of its two sides.", "The remaining notes are on the crystal's structure and ground state.", "In r²SCAN, a gap as narrow as this crystal's is often half the real one, or less."]}, "run_times": {"this_property": ["The learned potential PET-OMat, first guess at the structure, which DFT may not use (50 atoms): 14 s on 4 vCPUs (AMD EPYC).", "The learned potential PET-OMat, screening and relaxations of candidate slabs, 4 runs: from 95 s (at most 128 atoms, 1 face) to 7.5 min (at most 128 atoms, 9 faces) on 16 vCPUs, summing to 15 min.", "r²SCAN single point, 24 runs: from 17 s (50 atoms, 3×3×3 k-mesh) to 6.3 min (100 atoms, 20 k-points, cell with vacuum) on 16 vCPUs (AMD EPYC), summing to 59 min.", "r²SCAN single point, 8 runs (150 atoms, 20 k-points, cell with vacuum): 3.9 to 9.0 min each on 32 vCPUs, summing to 48 min.", "r²SCAN relaxation in a fixed cell, 10 runs (cell with vacuum): from 2.8 min (100 atoms, 4 k-points, 6 steps) to 6.6 min (200 atoms, 4 k-points, 6 steps) on 16 vCPUs (AMD EPYC), summing to 49 min.", "r²SCAN relaxation in a fixed cell, 4 runs (150 atoms, 12 k-points, cell with vacuum): from 4.1 min (4 steps) to 9.2 min (6 steps) on 32 vCPUs (AMD EPYC), summing to 26 min.", "r²SCAN single point with band energies, 2 runs: 12 s (50 atoms, 16 k-points, bands at 1 k-point) and 11 min (200 atoms, 6 k-points, bands at 10 k-points, cell with vacuum) on 16 vCPUs (AMD EPYC).", "r²SCAN single point with band energies, 4 runs (150 atoms, 20 k-points, bands at 14 k-points, cell with vacuum): 9.9 to 11 min each on 32 vCPUs (AMD EPYC), summing to 41 min.", "HSE06 single point with band energies, 2 runs (50 atoms, 4 k-points, bands at 2 k-points): 59 to 62 s each on 32 vCPUs (AMD EPYC).", "HSE06 single point, 5 runs (100 atoms, cell with vacuum): from 5.5 min (2 k-points) to 12 min (4 k-points) on 16 vCPUs (AMD EPYC), summing to 51 min.", "Together these used 112 vCPU-hours.", "These runs were for 6 cuts of its faces together."]}}